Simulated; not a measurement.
{"title": "On bare wurtzite ZnO(10-10), one Zn atom takes 2 Cl and then 1 CO", "sort": "ligand addition", "process": "A model of a step in thermal atomic layer etching. Materials and reagents are varied systematically, so this pair needn't be a known or workable etch.", "surface": "bare wurtzite ZnO(10-10). The reacting atom is one of the top Zn atoms, chosen for its low coordination. It starts with 3 O as neighbours.", "notation": "Each energy is that of its equation's right side less the left, so it's negative where energy is released. What isn't in square brackets is a gas.", "series": [{"series": "On oxides, a metal atom takes 2 Cl and then 1 CO", "what_changes": "the surface", "here": "bare wurtzite ZnO(10-10)"}, {"series": "On bare wurtzite ZnO(10-10), one Zn atom takes 2 Cl and then 1 of a neutral base", "what_changes": "the ligand", "here": "CO"}, {"series": "On bare wurtzite ZnO(10-10), one Zn atom takes 2 Cl and then one CO after another", "what_changes": "their number", "here": 1}], "method": {"slab": "The slab was cut from the bulk crystal, with 4 bilayers, of which the lowest 2 are held. Its back is bare and relaxed. For this record DFT relaxed all but the 64 held atoms of the slab's 128 (Zn₆₄O₆₄), in a periodic cell of 12.23 by 12.23 Å at 116° (1.34 nm²) that is 30 Å high.", "dft": "Plane-wave PAW DFT in our DFT code, with a cutoff of 570 eV (around which the plane waves fade out), the Γ point alone, Gaussian smearing of 0.02 eV and a dipole correction. Each gas is one molecule in a box, at the same cutoff. Structures were converged on r²SCAN+rVV10's own forces, to 0.03 eV/Å unless a doubt says otherwise, by our optimiser, in which a learned potential only chooses the next point. Each energy is then a single point with a search for lower electronic states, magnetic ones included. The values in HSE06-D3(BJ), rev-vdW-DF2, RPBE and ωB97M-V are such single points on r²SCAN+rVV10's structures, and not those methods' own minima or saddles. RPBE has no dispersion term, so can put a state that dispersion binds, as it does a large adsorbed molecule, far too high.", "search": "Each changed surface was searched with the potential PET-MAD-S 1.6, learned from r²SCAN without spin, with D3(BJ) added, in 480 to 816 relaxations from random starts, short hot dynamics, ligands placed anew, hops of anions and hops of protons. Only forms in which every ligand is whole and bonded to the reacting atom, and no other metal atom has moved by over 1.6 Å, were counted. Those counts include a deeper search, from new starts and with more moves of anions, for the surface with 2 Cl on its Zn atom and 2 H on its O atoms, the surface with 2 Cl and 1 CO on its Zn atom and 2 H on its O atoms and the surface without its Zn atom and with 2 H in its place. Some of its starts had the Cl and OH where other ligands' searches had put them. The vacancy was also searched without the limit on moves, which gained 0.1 eV at most. Molecules' shapes and spins were searched with the learned potential OrbMol-v2. DFT relaxed the lowest one or few of each, and its own lowest is given. A lower form may exist.", "crystal": "The bulk crystal is ZnO in the space group P6_3mc, relaxed in r²SCAN+rVV10, with a 7×7×4 mesh of k-points."}, "known_errors": ["This sort of step hasn't been checked against measurements on surfaces.", "A search with twice the effort and another seed led DFT to a form of one of the changed surfaces over 0.1 eV lower in 11 of 46 repeated cases (by up to 1.33 eV). Those repeats were made without any deeper search. On halides, slabs with 1.5 to 2.1 times the atoms changed 12 cases' energies by 0.076 eV on average (2.1% of their mean size), and by at most 0.22. VASP, on the same structures and where it found the same total moments, changed 26 cases' energies by 0.035 eV on average (1.3% of their mean size), and by at most 0.18. A finer k-mesh changed 24 cases' energies by 0.007 eV on average (0.2% of their mean size), and by at most 0.08.", "With two or more ligands on the atom, one search alone can miss a far lower form. ", "Molecules and crystals passed our check of the changes between like cases, against measured or tabulated enthalpies, which include the vibrations that these energies lack. r²SCAN+rVV10's mean errors, with their shares of the enthalpies' mean size, were 0.17 eV (5%) for 19 sublimations of halides, 0.10 eV (9%) for 13 gaseous dimers and adducts, 0.31 eV (33%) for 9 gas reactions that each exchange two to four F for Cl (half of it from InF₃ alone) and 0.33 eV (35%) for 4 reactions that form gaseous acetylacetonates. In the first two groups its values mostly lie above the enthalpies. On r²SCAN+rVV10's structures the four shares were 4, 8, 50 and 52% in HSE06-D3(BJ); 11, 10, 39 and 46% in rev-vdW-DF2; 43, 42, 41 and 53% in RPBE; 4, 5, 35 and 24% in ωB97M-V.", "Energies are electronic ones, extrapolated to no smearing, with no zero-point, thermal or entropy terms and no spin–orbit coupling. They hold for this slab and coverage, and the slab's size wasn't varied for this case.", "These are differences between minima. No barrier was calculated, nor any decomposition of the ligands, and each gas is the one written molecule, though some would condense or form larger ones."], "values": [{"quantity": "energy to take up the last ligand", "definition": "[the surface with 2 Cl on its Zn atom and 2 H on its O atoms] + CO → [the surface with 2 Cl and 1 CO on its Zn atom and 2 H on its O atoms]", "eV": {"r²SCAN+rVV10": -0.27, "HSE06-D3(BJ)": -0.24, "rev-vdW-DF2": -0.25, "RPBE": -0.16, "ωB97M-V": -0.2}, "agreement": "The 4 methods with dispersion agree on the sign, and span 0.07 eV, or 26% of r²SCAN+rVV10's value. RPBE, without dispersion, has the same sign as r²SCAN+rVV10."}, {"quantity": "energy for the atom to leave with its ligands", "definition": "[the surface with 2 Cl and 1 CO on its Zn atom and 2 H on its O atoms] → [the surface without its Zn atom and with 2 H in its place] + ZnCl₂(CO)", "eV": {"r²SCAN+rVV10": 3.17, "HSE06-D3(BJ)": 3.16, "rev-vdW-DF2": 2.66, "RPBE": 1.6, "ωB97M-V": 3.13}, "agreement": "The 4 methods with dispersion agree on the sign, and span 0.51 eV, or 16% of r²SCAN+rVV10's value. RPBE, without dispersion, has the same sign as r²SCAN+rVV10."}, {"quantity": "energy of the whole removal from this site", "definition": "[the starting surface] + 2 HCl + CO → [the surface without its Zn atom and with 2 H in its place] + ZnCl₂(CO)", "eV": {"r²SCAN+rVV10": -1.34, "HSE06-D3(BJ)": -1.36, "rev-vdW-DF2": -1.36, "RPBE": -1.62, "ωB97M-V": -1.38}, "agreement": "The 4 methods with dispersion agree on the sign, and span 0.04 eV, or 3% of r²SCAN+rVV10's value. RPBE, without dispersion, has the same sign as r²SCAN+rVV10."}, {"quantity": "energy of the whole removal from the bulk crystal", "definition": "[one Zn atom's share of the bulk crystal] + 2 HCl + CO → ZnCl₂(CO) + H₂O", "eV": {"r²SCAN+rVV10": -0.09, "HSE06-D3(BJ)": -0.2, "rev-vdW-DF2": -0.26, "RPBE": -0.86, "ωB97M-V": -0.12}, "agreement": "The 4 methods with dispersion agree on the sign, and span 0.17 eV. RPBE, without dispersion, has the same sign as r²SCAN+rVV10."}], "notes": ["With 2 Cl, a ligand is mainly bonded to a neighbouring Zn atom.", "In the search for the surface with 2 Cl and 1 CO on its Zn atom and 2 H on its O atoms, DFT met a form 0.50 eV lower in which a ligand broke up or bonded to another atom than a metal's. That form was passed over, so the state may be metastable.", "With 2 Cl and 1 CO, the Zn atom has moved 5.7 Å from its site, and is already partly removed."], "states": {"about": "All of these are r²SCAN+rVV10's, unless a key names another method. An atom's number is its place in the cell, and a bonded neighbour is any atom within about 1.3 times the sum of the covalent radii. A slab's gap and edges are those of the whole thin slab at its k-points, surface states and underside included, so they aren't the material's own. Where a molecule has no bound empty level, its LUMO is a state of its box. The dipole is the whole cell's, and is positive where its positive end is on top. Numbers differ from state to state. Positions are those of the reacting atom, its ligands and their bonded neighbours, or of the atoms around a vacancy, with the vacuum along +z.", "each": [{"state": "the starting surface", "formula": "Zn₆₄O₆₄", "bonded_neighbours_Å": {"Zn115": "O123 1.84, O107 1.91, O110 1.91"}, "bonds_that_tie_it_to_the_surface_Å": {"Zn115": [1.84, 1.91, 1.91]}, "bader_charges_e": {"Zn115": 1.25}, "gap_eV": {"r²SCAN+rVV10": 1.26, "HSE06-D3(BJ)": 2.55}, "band_edges_from_the_vacuum_eV": {"r²SCAN+rVV10": {"highest_filled": -5.91, "lowest_empty": -4.65}, "HSE06-D3(BJ)": {"highest_filled": -6.72, "lowest_empty": -4.17}}, "dipole_e_Å": -0.02, "positions_Å": "O107 -3.77 9.94 14.35; O110 -5.47 7.20 14.35; Zn115 -3.92 8.13 14.97; O123 -2.39 7.18 15.32"}, {"state": "the surface with 2 Cl on its Zn atom and 2 H on its O atoms", "formula": "Zn₆₄H₂O₆₄Cl₂", "other_starts_relaxed_by_dft_lie_higher_by_eV": [0.0, 0.19, 0.19], "bonded_neighbours_Å": {"Zn115": "O110 1.98, O107 2.01, O123 2.13, Cl131 2.35, Cl129 2.73", "H130": "O123 0.97", "H132": "O126 0.97"}, "bonds_that_tie_it_to_the_surface_Å": {"Zn115": [1.98, 2.01, 2.13]}, "ligands'_bonds_to_metal_atoms_Å": ["Cl: Cl129–Zn115 2.73, Cl129–Zn118 2.23", "Cl: Cl131–Zn115 2.35, Cl131–Zn116 2.36"], "rise_from_its_starting_place_Å": 0.56, "bader_charges_e": {"Zn115": 1.3, "Cl129": -0.65, "Cl131": -0.62, "sum over the ligands": -1.27}, "gap_eV": {"r²SCAN+rVV10": 1.3, "HSE06-D3(BJ)": 2.59}, "dipole_e_Å": -0.31}, {"state": "the surface with 2 Cl and 1 CO on its Zn atom and 2 H on its O atoms", "formula": "Zn₆₄CH₂O₆₅Cl₂", "other_starts_relaxed_by_dft_lie_higher_by_eV": [0.27, 0.65, 0.81], "bonded_neighbours_Å": {"Zn115": "O125 2.02, O126 2.09, C133 2.28, Cl131 2.33, Cl130 2.35", "H129": "O123 0.97", "H132": "O128 0.96"}, "bonds_that_tie_it_to_the_surface_Å": {"Zn115": [2.02, 2.09]}, "ligands'_bonds_to_metal_atoms_Å": ["Cl: Cl130–Zn115 2.35, Cl130–Zn120 2.32", "Cl: Cl131–Zn115 2.33, Cl131–Zn117 2.38", "CO: C133–Zn115 2.28"], "rise_from_its_starting_place_Å": 1.79, "bader_charges_e": {"Zn115": 1.27, "Cl130": -0.64, "Cl131": -0.64, "C133": 1.19, "sum over the ligands": -1.24}, "gap_eV": {"r²SCAN+rVV10": 1.3, "HSE06-D3(BJ)": 2.59}, "band_edges_from_the_vacuum_eV": {"r²SCAN+rVV10": {"highest_filled": -5.63, "lowest_empty": -4.33}, "HSE06-D3(BJ)": {"highest_filled": -6.45, "lowest_empty": -3.86}}, "dipole_e_Å": 0.2, "positions_Å": "Zn115 -4.83 2.82 16.76; Zn117 -7.42 2.74 15.26; Zn120 -3.11 0.11 15.30; O123 -2.51 7.19 15.28; O125 -5.69 1.80 15.24; O126 -4.18 4.27 15.40; O128 -1.44 -1.00 15.32; H129 -3.33 7.71 15.19; Cl130 -3.37 1.09 17.38; Cl131 -6.94 3.55 17.45; H132 -1.15 -1.14 16.23; C133 -3.81 4.31 18.14; O134 -3.33 5.26 18.51"}, {"state": "CO", "formula": "CO", "bader_charges_e": {"C1": 1.21}}, {"state": "the surface without its Zn atom and with 2 H in its place", "formula": "Zn₆₃H₂O₆₄", "other_starts_relaxed_by_dft_lie_higher_by_eV": [0.09, 0.2], "bonded_neighbours_Å": {"H128": "O122 0.96", "H129": "O110 0.98", "O107": "Zn115 1.88, Zn104 1.93, Zn83 1.93", "O110": "H129 0.98, Zn117 1.96, Zn103 2.04, Zn86 2.06", "O122": "H128 0.96, Zn102 1.93, Zn99 1.94"}, "gap_eV": {"r²SCAN+rVV10": 1.29, "HSE06-D3(BJ)": 2.58}, "dipole_e_Å": 0.09, "positions_Å": "O107 -3.80 9.80 14.37; O110 -5.43 7.28 14.33; O122 -2.07 6.98 15.39; H128 -2.56 7.30 16.15; H129 -4.73 7.89 14.66"}, {"state": "ZnCl₂(CO)", "formula": "ZnCOCl₂", "bonded_neighbours_Å": {"Zn1": "Cl3 2.09, Cl2 2.09, C4 2.35"}, "bader_charges_e": {"Zn1": 1.12, "Cl2": -0.59, "Cl3": -0.59, "C4": 1.21}, "homo_lumo_gap_eV": {"r²SCAN+rVV10": 4.29, "HSE06-D3(BJ)": 5.48}, "positions_Å": "Zn1 7.97 7.31 7.61; Cl2 6.69 8.01 6.12; Cl3 9.30 6.05 8.62; C4 7.82 9.08 9.15; O5 7.75 9.94 9.87"}, {"state": "HCl", "formula": "HCl", "bonded_neighbours_Å": {"H1": "Cl2 1.28"}, "bader_charges_e": {"H1": 0.29, "Cl2": -0.29}}, {"state": "H₂O", "formula": "H₂O", "bonded_neighbours_Å": {"H1": "O2 0.96"}, "bader_charges_e": {"H1": 0.57, "O2": -1.14}}]}, "run_times": ["r²SCAN+rVV10 relaxation in our DFT code, with the learned potential PET-MAD choosing the steps, 18 runs (128 to 134 atoms): 30 to 236 s each on 16 vCPUs (AMD EPYC, AMD EPYC 9755, Intel Xeon).", "r²SCAN+rVV10 single point in our DFT code, with a search for lower electronic states, 18 runs (128 to 134 atoms): 63 to 159 s each on 16 vCPUs (AMD EPYC, AMD EPYC 9755, Intel Xeon).", "search for low forms with the learned potential PET-MAD and D3(BJ), 19 runs (129 to 156 atoms): 736 to 4,047 s each on 16 vCPUs (AMD EPYC, Intel Xeon).", "search for low forms with the learned potential PET-MAD and D3(BJ), 3 runs (128 to 129 atoms): 1,437 to 2,413 s each on 32 vCPUs (AMD EPYC).", "rev-vdW-DF2 single point in our DFT code, with a search for lower electronic states, 5 runs (128 to 134 atoms): 40 to 140 s each on 16 vCPUs (AMD EPYC, Intel Xeon).", "RPBE single point in our DFT code, with a search for lower electronic states, 5 runs (128 to 134 atoms): 31 to 68 s each on 16 vCPUs (AMD EPYC).", "HSE06-D3(BJ) single point in our DFT code, with a search for lower electronic states, 3 runs (128 to 132 atoms): 13 to 17 s each on one H200.", "ωB97M-V single point in our DFT code, with a search for lower electronic states (128 atoms): 30 s on one H100.", "ωB97M-V single point in our DFT code, with a search for lower electronic states, 3 runs (129 to 132 atoms): 30 to 36 s each on one H200.", "HSE06-D3(BJ) single point in our DFT code, with a search for lower electronic states (134 atoms): 792 s on 16 vCPUs (Intel Xeon).", "ωB97M-V single point in our DFT code, with a search for lower electronic states (134 atoms): 1,493 s on 16 vCPUs (Intel Xeon).", "search for a molecule's low forms with the learned potential OrbMol-v2, 4 runs (2 to 5 atoms): 7 to 16 s each on 8 vCPUs (AMD EPYC).", "r²SCAN+rVV10 relaxation of a molecule in our DFT code, with the learned potential OrbMol-v2 choosing the steps, 4 runs (2 to 5 atoms): 11 to 38 s each on 16 vCPUs (AMD EPYC).", "r²SCAN+rVV10 single point of a molecule in our DFT code, with a search for lower electronic states, 4 runs (2 to 5 atoms): 32 to 89 s each on 8 vCPUs (AMD EPYC, Intel Xeon).", "rev-vdW-DF2 single point of a molecule in our DFT code, with a search for lower electronic states, 4 runs (2 to 5 atoms): 18 to 26 s each on 8 vCPUs (AMD EPYC).", "RPBE single point of a molecule in our DFT code, with a search for lower electronic states, 4 runs (2 to 5 atoms): 9 to 15 s each on 8 vCPUs (AMD EPYC).", "HSE06-D3(BJ) single point of a molecule in our DFT code, with a search for lower electronic states, 3 runs (2 to 3 atoms): 17 to 20 s each on 8 vCPUs (AMD EPYC).", "ωB97M-V single point of a molecule in our DFT code, with a search for lower electronic states, 3 runs (2 to 3 atoms): 60 to 92 s each on 8 vCPUs (AMD EPYC).", "HSE06-D3(BJ) single point in our DFT code, with a search for lower electronic states (129 atoms): 26 s on one H100.", "HSE06-D3(BJ) single point of a molecule in our DFT code, with a search for lower electronic states (5 atoms): 8 s on one H200.", "ωB97M-V single point of a molecule in our DFT code, with a search for lower electronic states (5 atoms): 17 s on one H200.", "r²SCAN+rVV10 single point of the bulk crystal in our DFT code, with a search for lower electronic states (4 atoms): 4 s on 16 vCPUs (AMD EPYC).", "rev-vdW-DF2 single point of the bulk crystal in our DFT code, with a search for lower electronic states (4 atoms): 4 s on 16 vCPUs (AMD EPYC).", "RPBE single point of the bulk crystal in our DFT code, with a search for lower electronic states (4 atoms): 4 s on 16 vCPUs (AMD EPYC).", "HSE06-D3(BJ) single point of the bulk crystal in our DFT code, with a search for lower electronic states (4 atoms): 14 s on one H200.", "ωB97M-V single point of the bulk crystal in our DFT code, with a search for lower electronic states (4 atoms): 14 s on one H100."]}